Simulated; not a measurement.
{"formula": "HfFeAs", "space_group": "P4/nmm", "property": "altermagnetism and spin splitting", "method": {"name": "r²SCAN", "program": "dft", "known_error": "Its classing of a given order agreed with a second analysis for all 137 antiferromagnets in our tests, so it is as sure as the calculated order and structure."}, "notes": ["These values belong to the calculated collinear order, which may well not be the real one, and another order would have others.", "The values leave out spin–orbit coupling.", "The remaining notes are on the crystal's structure and ground state.", "r²SCAN puts the magnetic metals Cr, Fe and Co too low in energy beside many of their compounds, so one that has been made can seem unstable, most of all where that element is among its competing phases.", "In square sheets of Fe in tetrahedra, r²SCAN gives moments that are too large, and often a gap. Real crystals with such sheets are mostly metals, with smaller moments or, as in FeSe and LiFeAs, no magnetic order.", "r²SCAN can give a metal moments that are too large, or that the real one lacks, and can choose the wrong order."], "structure": {"origin_choice": 2, "cell": {"a": 3.68, "c": 6.962}, "sites": [["Hf", "2c", 0.25, 0.25, 0.3583], ["Fe", "2a", 0.75, 0.25, 0], ["As", "2c", 0.25, 0.25, 0.7537]], "relaxed_in": "r²SCAN", "starting_structure": "a calculated one from the Alexandria database"}, "values": {"is_altermagnet": false, "largest_spin_moment_within_a_sphere_μB": 2.7}, "ground_state": {"method": "r²SCAN", "program": "dft", "energy_above_hull_meV_per_atom": 86, "magnetic_order": "antiferromagnetic"}, "notes_on_the_results": {"notes": ["In the calculated order, spins are parallel out to 5.82 Å, and opposed in all of the Fe–Fe pairs at 6.96 Å and in none at 7.36 Å. The real crystal's pattern can be another.", "It isn't an altermagnet, since a translation takes one spin's atoms to the other's, which makes the two spins' bands the same at every k-point. None of the orders that were searched is one."]}}